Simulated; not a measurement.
{"formula": "Re2O4Cl5", "space_group": "P-1", "property": "orbital make-up of the electronic states", "method": {"name": "r²SCAN+rVV10, with Löwdin's projections of the states", "program": "our DFT code", "known_error": "In our tests on 61 crystals, our DFT code and VASP agreed within 0.05 eV on a centre and 1 point on a share nine times in ten, but another choice of orbitals often changes a share by 10 to 60% of itself, and typically moves a centre by 0.1 eV, or by 0.3 for an early metal's d and 0.7 for a metal's p."}, "notes": ["Our DFT code projects the states on free atoms' orbitals, made orthogonal by Löwdin's method, and our own script averages over energy, so counts and shares are approximate.", "A shell's centre is the mean energy of the middle 80% of its filled states, over all its element's atoms, and its marks are the means around their 10% and 90% points. Its count includes its share of the bonds, so a formally empty shell has one too.", "What a shell has below the lowest energy that is counted, as in the 2s bands of N, O and F, is left out, so its count can be short.", "Energies are from the valence-band top, and states are counted down to −12 eV. A shell may have gaps between its marks, so its centre is a mean and needn't be a level. Weight in a distant band can pull a mark far out, and the centre too.", "The shares of the highest filled and the lowest empty state are means over any states that are degenerate with them. Those within 0.3 eV can differ, since a flatter band nearby can outweigh that state.", "The rest of the states lies in shells that aren't named, such as most elements' outer s, or in no orbital, as between the atoms. Most metals' empty p shells aren't projected on, so their neighbours' counts and shares take in part of that weight.", "These states are calculated without spin–orbit coupling, which would split Re 5d.", "The remaining notes are on the crystal's structure and ground state.", "r²SCAN+rVV10 can choose the wrong magnetic order, or give one to a crystal that really has none."], "caution": "The crystal's structure or ground state is in some doubt; see the notes after the results.", "structure": {"cell": {"a": 5.409, "b": 8.745, "c": 10.932, "alpha": 67.88, "beta": 79.45, "gamma": 78.21}, "sites": [["Re", "2i", 0.1594, 0.1048, 0.1915], ["Re", "2i", 0.2954, 0.598, 0.645], ["O", "2i", 0.0329, 0.5622, 0.6036], ["O", "2i", 0.2086, 0.7525, 0.713], ["O", "2i", 0.4177, 0.0107, 0.1262], ["O", "2i", 0.5006, 0.6645, 0.5056], ["Cl", "2i", 0.0666, 0.1125, 0.7019], ["Cl", "2i", 0.0944, 0.8037, 0.9754], ["Cl", "2i", 0.2596, 0.3713, 0.1158], ["Cl", "2i", 0.2797, 0.067, 0.3918], ["Cl", "2i", 0.4705, 0.3664, 0.7886]], "relaxed_in": "r²SCAN+rVV10", "starting_structure": "a calculated one from the Materials Project"}, "values": {"filled_shells": {"Re 5d": {"electrons_per_atom": 4.2, "centre_eV": -5.6, "lower_mark_eV": -6.6, "upper_mark_eV": -2.9}, "O 2p": {"electrons_per_atom": 4.5, "centre_eV": -4.4, "lower_mark_eV": -6.5, "upper_mark_eV": -2.3}, "Cl 3p": {"electrons_per_atom": 5.3, "centre_eV": -2.74, "lower_mark_eV": -5.3, "upper_mark_eV": -1.2}}, "shares_within_0.3_eV_of_the_valence_band_top_percent": {"Cl 3p": 51, "Re 5d": 47, "O 2p": 1, "the rest": 1}, "shares_within_0.3_eV_of_the_conduction_band_bottom_percent": {"Re 5d": 63, "Cl 3p": 34, "O 2p": 1, "the rest": 2}, "shares_of_the_highest_filled_state_percent": {"Cl 3p": 52, "Re 5d": 46, "O 2p": 1, "the rest": 1}, "shares_of_the_lowest_empty_state_percent": {"Re 5d": 62, "Cl 3p": 34, "O 2p": 1, "the rest": 2}}, "ground_state": {"method": "r²SCAN+rVV10", "program": "our DFT code", "energy_above_hull_meV_per_atom": 4, "magnetic_order": "antiferromagnetic"}, "notes_on_the_results": {"notes": ["The remaining notes are on the crystal's structure and ground state.", "Where a spin is spread over several atoms, as here, the gap in r²SCAN+rVV10 was typically about half of HSE06's in our tests."]}, "run_times": {"this_property": ["Our DFT code, r²SCAN+rVV10 single point with density of states (44 atoms, 45 k-points, 220-point k-mesh for the density of states, spin-polarised): 16 min on 16 vCPUs (Intel Xeon)."]}}